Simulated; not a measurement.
{"formula": "YPd6Au5", "space_group": "Cmmm", "property": "Mössbauer parameters", "of": {"nucleus": "197Au"}, "method": {"name": "r²SCAN", "program": "dft", "known_error": "Those of linear gold(I) were 11 to 38% too small, and those of square-planar gold(III) up to 1.9 mm/s off, most of all where the measured one is near zero."}, "notes": ["Spin–orbit coupling is left out, which can move the gradients at and beside Au. In our tests it moved some heavy elements' by next to nothing, and Bi's in Bi₂Se₃ by over half.", "Where the asymmetry is near 1, the signs and Vzz's axis say little."], "caution": "Some of these results are doubtful; see the notes after them.", "structure": {"cell": {"a": 4.208, "b": 12.48, "c": 7.654}, "sites": [["Y", "2a", 0, 0, 0], ["Pd", "4l", 0, 0.5, 0.2515], ["Pd", "8n", 0, 0.1686, 0.2538], ["Au", "2d", 0, 0, 0.5], ["Au", "4i", 0, 0.3307, 0], ["Au", "4j", 0, 0.3365, 0.5]], "relaxed_in": "r²SCAN", "starting_structure": "a calculated one from the Open Quantum Materials Database"}, "values": {"sites": {"Au1": {"isomer_shift_mm_per_s": null, "quadrupole_splitting_mm_per_s": -0.2, "Vzz_1e21_V_per_m2": -1.8, "asymmetry": 0.65, "Vzz_axis": "along b"}, "Au2": {"isomer_shift_mm_per_s": null, "quadrupole_splitting_mm_per_s": -0.97, "Vzz_1e21_V_per_m2": -9.1, "asymmetry": 0.19, "Vzz_axis": "along c"}, "Au3": {"isomer_shift_mm_per_s": null, "quadrupole_splitting_mm_per_s": 0.32, "Vzz_1e21_V_per_m2": 2.65, "asymmetry": 0.98}}}, "ground_state": {"method": "r²SCAN", "program": "dft", "energy_above_hull_meV_per_atom": 0, "magnetic_order": "none"}, "notes_on_the_results": {"notes": ["The parameters are for atoms at rest. Velocities are for the γ ray of 77.3 keV. The splitting has the sign of eQVzz, for the ground level's tabulated quadrupole moment Q of +547 mb (Stone, IAEA, INDC(NDS)-0833, 2021). A site's number counts its element's sites in the structure's order.", "At Au1 the isomer shift comes out as +0.40 mm/s.", "At Au1, a coarser mesh of k-points changes the quadrupole splitting by 0.04 mm/s.", "At Au2 the isomer shift comes out as +2.23 mm/s.", "At Au3 the isomer shift comes out as +0.47 mm/s.", "At Au3, a coarser mesh of k-points changes the quadrupole splitting by 0.01 mm/s.", "At Au3 the asymmetry is so near 1 that the quadrupole splitting and Vzz have no sign.", "By Löwdin's projections in the DFT code, Au1's d orbitals hold 9.75 electrons, and dxy + dx²−y² − (dxz + dyz)/2 − dz² is +0.01, with z along the axis of Vzz; Au2's d orbitals hold 9.68 electrons, and dxy + dx²−y² − (dxz + dyz)/2 − dz² is −0.02, with z along the axis of Vzz; Au3's d orbitals hold 9.75 electrons, and dxy + dx²−y² − (dxz + dyz)/2 − dz² is −0.01, with z along the axis of Vzz. These counts move charge from anions to cations, so they compare only between sites with like neighbours, and to about 0.03 electron. A positive imbalance makes Vzz more positive, but uneven p orbitals, which aren't counted, often outweigh it.", "The isomer shift is against a source in Pt, from the density at the nucleus by a straight line that is fitted to the measured shifts of 12 sites. It misses those by nearly a fifth of their range, so the shift isn't given as a value."]}, "run_times": {"this_property": ["r²SCAN single point with electric field gradients (12 atoms, 900 k-points): 3.3 min on 4 vCPUs (Intel Xeon).", "r²SCAN single point with electric field gradients on a coarser k-mesh as a check (12 atoms, 432 k-points): 26 s on 4 vCPUs (Intel Xeon).", "r²SCAN single point (12 atoms, 432 k-points): 66 s on 4 vCPUs (AMD EPYC).", "Together these used 19 vCPU-minutes."]}}